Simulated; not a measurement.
{"formula": "RbHS2O7", "space_group": "P2_1/c", "property": "elastic stiffness", "method": {"name": "r²SCAN, from the stresses under strains of about 1% with the atoms relaxed, at 0 K", "program": "dft", "known_error": "In our tests of r²SCAN on semiconductors and insulators without moments, the bulk modulus was typically 6% from the measured one (167 crystals), and the shear modulus 4%, mostly too high (57)."}, "notes": ["The constants are the independent ones, in Voigt's notation, with x along a and y in the plane of a and b.", "The first three moduli are a polycrystal's, as Hill's means of Reuss's and Voigt's bounds, and they give the sound speeds and the Debye temperature. The hydrostatic bulk modulus is a single crystal's, in the limit of zero pressure. The minimum conductivity is Cahill's estimate of what vibrations alone would carry in the same solid fully disordered, at high temperature, and isn't the crystal's.", "An elastically stable crystal can still have unstable vibrations.", "The remaining notes are on the crystal's structure and ground state.", "The gap in r²SCAN is typically 20 to 30% too narrow, by our tests."], "values": {"bulk_modulus_GPa": 13.8, "shear_modulus_GPa": 6.9, "young_modulus_GPa": 17.8, "poisson_ratio": 0.29, "elastically_stable": true, "elastic_constants_GPa": {"C11": 23.3, "C12": 9.2, "C13": 10.2, "C22": 23.3, "C23": 10.6, "C33": 19.7, "C44": 7.8, "C55": 11.3, "C66": 6.4, "C15": -2.8, "C25": 3.0, "C35": 4.9, "C46": 0.4}, "density_g_per_cm3": 2.66, "hydrostatic_bulk_modulus_GPa": 13.5, "bulk_modulus_bounds_GPa": [13.5, 14.0], "shear_modulus_bounds_GPa": [6.3, 7.5], "universal_anisotropy_index": 1.0, "bulk_over_shear_modulus": 1.99, "young_moduli_along_x_y_z_GPa": [14.3, 16.6, 10.8], "linear_compressibilities_along_x_y_z_per_TPa": [17.2, 23.0, 33.6], "longitudinal_sound_speed_km_per_s": 2.94, "transverse_sound_speed_km_per_s": 1.61, "mean_sound_speed_km_per_s": 1.8, "debye_temperature_K": 217, "minimum_lattice_thermal_conductivity_W_per_m_K": 0.57}, "structure": {"cell": {"a": 7.316, "b": 10.857, "c": 8.614, "beta": 106.52}, "sites": [["Rb", "4e", 0.1563, 0.1997, 0.0336], ["H", "4e", 0.393, 0.5522, 0.2067], ["S", "4e", 0.1795, 0.5568, 0.8912], ["S", "4e", 0.4163, 0.5947, 0.679], ["O", "4e", 0.0205, 0.6253, 0.7928], ["O", "4e", 0.1877, 0.0718, 0.3543], ["O", "4e", 0.2258, 0.5878, 0.0619], ["O", "4e", 0.2424, 0.5925, 0.5509], ["O", "4e", 0.3747, 0.6197, 0.8479], ["O", "4e", 0.4377, 0.1815, 0.823], ["O", "4e", 0.4935, 0.0383, 0.1941]], "relaxed_in": "r²SCAN", "starting_structure": "a calculated one from the Materials Project"}, "ground_state": {"method": "r²SCAN", "program": "dft", "energy_above_hull_meV_per_atom": 0, "magnetic_order": "none"}, "run_times": {"this_property": ["r²SCAN relaxation in a fixed cell for the elastic constants, 9 runs (44 atoms, 36 k-points): from 32 s (5 steps) to 1.8 min (11 steps) on 16 vCPUs (AMD EPYC), summing to 11 min."]}}